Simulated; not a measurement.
{"formula": "KCaZnBr5", "space_group": "C2/c", "property": "refractive index and optical absorption", "method": {"name": "r²SCAN+rVV10 by independent particles, moved to HSE06's gap, without excitons, local fields, phonons or spin–orbit coupling", "program": "dft", "known_error": "In our tests on 54 crystals with direct gaps over 1.2 eV, it missed the refractive index measured below the gap by 3% on average, while Abbe numbers were about a quarter too high, and absorption near the edge was often only half the measured."}, "notes": ["The onsets rest on HSE06's gap, which is too narrow in such halides, and leave out excitons, which lower a real edge and so take back part of that error. In our tests on five, that gap lay from 1.5 eV under the measured edge of absorption to 0.3 above it.", "The remaining notes are on the crystal's structure and ground state.", "The gap of a halide in r²SCAN+rVV10 is typically 25 to 35% too narrow, by our tests."], "caution": "Some of these results are doubtful; see the notes after them.", "values": {"refractive_index_at_long_wavelengths": 1.74, "electronic_permittivity": 3.04, "refractive_index_at_589_nm": 1.78, "refractive_index_at_589_nm_by_polarisation": {"nearly perpendicular to the bc plane": 1.76, "along b": 1.78, "at 8° from c": 1.79}, "birefringence_at_long_wavelengths": 0.022, "birefringence_at_589_nm": 0.024, "abbe_number": 33, "onset_of_direct_absorption_at_1_per_μm_eV": 5.15, "onset_above_band_gap_eV": 0.07, "onset_of_direct_absorption_at_10_per_μm_eV": 5.79, "direct_absorption_at_589_nm_per_μm": 0, "efficiency_of_an_ideal_solar_cell_0.5_μm_thick_by_direct_absorption_percent": 0.0}, "structure": {"cell": {"a": 9.259, "b": 12.283, "c": 10.034, "beta": 113.21}, "sites": [["K", "4e", 0, 0.3539, 0.25], ["Ca", "4a", 0, 0, 0], ["Zn", "4e", 0, 0.6835, 0.25], ["Br", "4e", 0, 0.0947, 0.25], ["Br", "8f", 0.129, 0.2103, 0.6283], ["Br", "8f", 0.1765, 0.4304, 0.9439]], "relaxed_in": "r²SCAN+rVV10", "starting_structure": "a calculated one from the Alexandria database"}, "ground_state": {"method": "r²SCAN+rVV10", "program": "dft", "energy_above_hull_meV_per_atom": 26, "magnetic_order": "none"}, "notes_on_the_results": {"notes": ["Every transition is moved up by 0.71 eV, which makes the least direct gap 5.08 eV, as in HSE06. That is also its band gap.", "The transition across r²SCAN+rVV10's least direct gap, at Γ, is allowed: its Kane energy 2|p|²/m is 2.37 eV, as a mean over polarisations.", "Some polarisation reaches 1 per μm at 5.09 eV, and at 5.27 eV all of them do, a spread of 0.17 eV. The first polarisation lies at 53° from a and the last along b, 90° apart.", "Up to 12 eV, the mean ε₂, smoothed by 0.1 eV, has a peak of 4.5 at 8.4 eV.", "Spin–orbit coupling, which is left out, narrows the least direct gap by 0.12 eV, and may move the onsets by as much."]}, "run_times": {"this_property": ["HSE06 single point with band energies (16 atoms, 12 k-points, bands at 4 k-points): 26 s on 16 vCPUs (Intel Xeon).", "r²SCAN+rVV10 single point with independent-particle optics (16 atoms, 36 k-points, 18-point k-mesh for the optics, 167 bands, k·p interpolation between the k-points): 2.7 min on 4 vCPUs (Intel Xeon).", "r²SCAN+rVV10 single point with independent-particle optics (16 atoms, 36 k-points, 1 k-point for the optics, 53 empty bands): 65 s on 4 vCPUs (Intel Xeon).", "Together these used 22 vCPU-minutes."]}}